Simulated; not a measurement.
{"formula": "CaMgMnF6", "space_group": "P-31c", "property": "orbital make-up of the electronic states", "method": {"name": "r²SCAN+U (U = 1.7 eV on Mn), with Löwdin's projections of the states", "program": "our DFT code", "known_error": "In our tests on eleven compounds of Cr to Ni, VASP's U, which acts on other orbitals than our DFT code's, gave the d states 1 to 9 points more of the valence edge, in one made the lowest empty state another band's, and moved the d states' centre up by up to 0.4 eV and the anion's p down by up to 0.6 in the five where those were compared, while another choice of orbitals often changes a share by 10 to 60% of itself."}, "notes": ["Our DFT code projects the states on free atoms' orbitals, made orthogonal by Löwdin's method, and our own script averages over energy, so counts and shares are approximate.", "A shell's centre is the mean energy of the middle 80% of its filled states, over all its element's atoms, and its marks are the means around their 10% and 90% points. Its count includes its share of the bonds, so a formally empty shell has one too.", "What a shell has below the lowest energy that is counted, as in the 2s bands of N, O and F, is left out, so its count can be short.", "Energies are from the valence-band top, and states are counted down to −12 eV. A shell may have gaps between its marks, so its centre is a mean and needn't be a level. Weight in a distant band can pull a mark far out, and the centre too.", "The U lowers the filled states of the shell that it acts on and raises the empty ones, so these figures depend on its size.", "The shares of the highest filled and the lowest empty state are means over any states that are degenerate with them. Those within 0.3 eV can differ, since a flatter band nearby can outweigh that state.", "The empty d shell of Ca is projected on for the shares, and not for the counts.", "The d shell of Ca is wide enough to take in part of the neighbours' states, so its weight in the filled states can be too high.", "The remaining notes are on the crystal's structure and ground state.", "In our tests on five chlorides and bromides, the gap in r²SCAN with a U was up to 1.5 eV too narrow. We have tested no fluoride, whose gap may be several eV too narrow.", "r²SCAN+U can choose the wrong magnetic order, or give one to a crystal that really has none."], "caution": "Some of these results are doubtful; see the notes after them.", "structure": {"cell": {"a": 5.465, "c": 8.875}, "sites": [["Ca", "2c", "1/3", "2/3", 0.25], ["Mg", "2d", "2/3", "1/3", 0.25], ["Mn", "2b", 0, 0, 0], ["F", "12i", 0.0364, 0.3509, 0.6285]], "relaxed_in": "r²SCAN+U (U = 1.7 eV on Mn)", "starting_structure": "a calculated one from the Alexandria database"}, "values": {"filled_shells": {"Mn 3d": {"electrons_per_atom": 5.1, "centre_eV": -1.36, "lower_mark_eV": -4.5, "upper_mark_eV": 0.0}, "F 2p": {"electrons_per_atom": 5.8, "centre_eV": -3.71, "lower_mark_eV": -5.0, "upper_mark_eV": -2.6}}, "shares_within_0.3_eV_of_the_valence_band_top_percent": {"Mn 3d": 72, "F 2p": 25, "Ca 3d": 1, "the rest": 2}, "shares_within_0.3_eV_of_the_conduction_band_bottom_percent": {"F 2p": 3, "Mn 3d": 2, "Ca 3d": 1, "the rest": 95}, "shares_of_the_highest_filled_state_percent": {"Mn 3d": 71, "F 2p": 26, "the rest": 2}, "shares_of_the_lowest_empty_state_percent": {"Mn 3d": 1, "F 2p": 1, "Ca 3d": 1, "the rest": 97}}, "ground_state": {"method": "r²SCAN+U", "program": "our DFT code", "energy_above_hull_meV_per_atom": 75, "magnetic_order": "antiferromagnetic", "kind_of_order_is_decided_in_this_method": false}, "notes_on_the_results": {"notes": ["The rest of the states lies in shells that aren't named, such as most elements' outer s, or in no orbital, as between the atoms. At the conduction-band bottom it is so large that the named shells are a poor description. Most metals' empty p shells aren't projected on, so their neighbours' counts and shares take in part of that weight.", "The remaining notes are on the crystal's structure and ground state.", "The magnetic order is undecided, since the lowest states are too close to rank with confidence.", "The gap depends on the order: in r²SCAN+U and on the same k-points, another state, with a net moment of 5.0 μB per formula unit, has a gap that is 0.34 eV narrower."]}, "run_times": {"this_property": ["Our DFT code, r²SCAN+U single point with density of states, 2 runs (18 atoms, 108 k-points, 1,008-point k-mesh for the density of states, spin-polarised): 48 to 66 s each on 16 vCPUs (AMD EPYC).", "Of these, the runs added for the analysis of the shells (methods run: r²SCAN+U) used 13 vCPU-minutes.", "Of these, the runs added for the analysis of the band edges (methods run: r²SCAN+U) used 18 vCPU-minutes.", "A calculation may also rest on runs that weren't added for it."]}}